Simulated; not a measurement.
{"formula": "RbTlClF", "space_group": "P3m1", "property": "effective masses", "method": {"name": "r²SCAN+rVV10 without spin–orbit coupling or phonons, as the bare bands' conductivity masses, averaged over each edge's carriers at 300 K", "program": "The DFT code and BoltzTraP2 26.3.1"}, "notes": ["A carrier's mass is the harmonic mean over directions.", "The distance to the next band is the least at one k-point, among the states within 0.1 eV of the edge.", "Spin–orbit coupling on its heavy atoms can change the masses markedly.", "The remaining notes are on the crystal's structure and ground state.", "Without spin–orbit coupling, the gap in r²SCAN+rVV10 of a halide of Tl or Pb is typically about 10% too narrow.", "With spin–orbit coupling a gap in r²SCAN+rVV10 is usually too narrow, so it needn't be nearer the real one than the gap without."], "caution": "Some of these results are doubtful; see the notes after them.", "structure": {"cell": {"a": 4.073, "c": 7.342}, "sites": [["Rb", "1a", 0, 0, 0], ["Tl", "1b", "1/3", "2/3", 0.421], ["Cl", "1c", "2/3", "1/3", 0.6961], ["F", "1c", "2/3", "1/3", 0.1992]], "relaxed_in": "r²SCAN+rVV10", "starting_structure": "a calculated one from the Alexandria database"}, "values": {"electron_mass_mₑ": 1.0, "electron_masses_by_direction_mₑ": {"in the ab plane": 0.69, "along c": 19}, "electron_density_of_states_mass_mₑ": 4.1, "effective_density_of_conduction_states_at_300_K_per_cm3": 2.1e+20, "conduction_bottom_at": "L", "distance_to_the_next_conduction_band_eV": 1.85, "hole_mass_mₑ": 6.1, "hole_masses_by_direction_mₑ": {"in the ab plane": 5.6, "along c": 7.3}, "hole_density_of_states_mass_mₑ": 7.6, "effective_density_of_valence_states_at_300_K_per_cm3": 5.3e+20, "valence_top_at": "K", "distance_to_the_next_valence_band_eV": 0.86}, "ground_state": {"method": "r²SCAN+rVV10", "program": "dft", "energy_above_hull_meV_per_atom": 68, "magnetic_order": "none"}, "notes_on_the_results": {"on_the_method": {"known_error": "We have no test on bands as narrow as its holes', whose masses depend strongly on the functional, and whose real carriers often hop as small polarons."}}, "run_times": {"this_property": ["r²SCAN+rVV10 single point with band energies, 5 runs (4 atoms, 108 k-points): from 12 s (bands at 69 k-points) to 23 s (bands at 320 k-points) on 4 vCPUs (Intel Xeon), summing to 82 s.", "BoltzTraP2, band interpolation and Boltzmann transport (4 atoms, 2 bands, 577 irreducible k-points): 6 s on 4 vCPUs (AMD EPYC).", "Together these used 5.9 vCPU-minutes."]}}